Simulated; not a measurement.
{"formula": "Ba3Pd2O7", "space_group": "I4/mmm", "property": "relaxed structure and formation energy", "method": {"name": "r²SCAN", "program": "dft", "known_error": "On oxides and halides in our tests, it missed measured formation enthalpies by 0.07 eV per atom and volumes by 1% on average. Its competing phases and elements may have used any of our builds. Put on one zero, their energies agreed within 0.13 meV per atom in nine of ten, but about one magnetic run in fifty ended in another state."}, "notes": ["A learned potential took the relaxation's first steps, and DFT finished it. No distortion of lower symmetry was looked for, except any that an order of spins or orbitals brings, so the crystal may be unstable against one.", "The hull is built from a list of measured and predicted phases of these elements, in the same method. Most of those were relaxed by a learned potential and then loosely by DFT, which in a few left the potential's cell as it was.", "In our tests the cohesive energies of 22 transition metals missed by 0.4 eV per atom on average, and a compound carries its elements' errors in proportion.", "The states at the Fermi level are averaged over about 0.1 eV.", "A label such as Ba1 counts that element's sites, in the structure's order.", "The formation energy is relative to bcc Ba, fcc Pd (ferromagnetic in r²SCAN, unlike the real metal; the moments lower that metal by about 10 meV per Pd atom) and O₂ molecules.", "Our list of phases has no other structure of this formula, so none was compared.", "This is the lowest state found from seven collinear starts."], "structure": {"cell": {"a": 4.074, "c": 21.165}, "sites": [["Ba", "2a", 0, 0, 0], ["Ba", "4e", 0, 0, 0.1822], ["Pd", "4e", 0, 0, 0.4032], ["O", "2b", 0, 0, 0.5], ["O", "4e", 0, 0, 0.309], ["O", "8g", 0, 0.5, 0.0957]], "relaxed_in": "r²SCAN", "before_relaxation": {"source": "a calculated one from the Alexandria database", "space_group": "I4/mmm", "cell": {"a": 4.16, "c": 21.33}, "sites": [["Ba", "2a", 0, 0, 0], ["Ba", "4e", 0, 0, 0.1813], ["Pd", "4e", 0, 0, 0.4028], ["O", "2b", 0, 0, 0.5], ["O", "4e", 0, 0, 0.308], ["O", "8g", 0, 0.5, 0.0954]]}}, "values": {"formation_energy_eV_per_atom": -1.783, "energy_above_hull_meV_per_atom": 90, "cohesive_energy_eV_per_atom": 4.63, "band_gap_eV": 0.0, "states_at_fermi_level_per_eV_per_atom": 0.56, "unenhanced_sommerfeld_coefficient_mJ_per_K2_per_mol_of_atoms": 1.32, "density_g_per_cm3": 6.96, "volume_Å3_per_atom": 14.64, "magnetic_order": "none", "dimensions_of_bonding": 3, "is_polar": false, "nearest_neighbours_Å": {"Pd–O": 1.99, "Ba–O": 2.68}, "neighbours": {"Ba1": "12 O (8 at 2.87 and 4 at 2.88 Å) [BaO₁₂ cuboctahedron]", "Ba2": "9 O (1 at 2.68, 4 at 2.74 and 4 at 2.89 Å)", "Pd": "6 O (1 at 1.99, 4 at 2.04 and 1 at 2.05 Å) [PdO₆ octahedron]", "O1": "2 Pd at 2.05 Å (180° apart) and 4 Ba at 2.88 Å", "O2": "1 Pd at 1.99 Å and 5 Ba (1 at 2.68 and 4 at 2.89 Å)", "O3": "2 Pd at 2.04 Å (179° apart) and 4 Ba (2 at 2.74 and 2 at 2.87 Å)"}, "shortest_distances_of_other_pairs_Å": {"Ba–Pd": 3.4, "Ba–Ba": 3.86}, "lowest_mixture_of_other_formulas": [{"formula": "BaPdO3", "space_group": "P6_3cm", "share_of_atoms": 0.556, "formation_energy_eV_per_atom": -1.664, "structure_is_by_analogy": true}, {"formula": "Ba5Pd2O9", "space_group": "P321", "share_of_atoms": 0.444, "formation_energy_eV_per_atom": -2.133, "structure_is_by_analogy": true}], "energy_above_that_mixture_meV_per_atom": 90}, "notes_on_the_results": {"notes": ["Through its 12 O, Ba1 shares faces with 6 Ba and 8 Pd, and corners with 12 Ba. Through its 9 O, Ba2 shares faces with 5 Ba and 4 Pd, edges with 4 Ba, and corners with 8 Ba and 1 Pd. Through its 6 O, Pd shares faces with 8 Ba, and corners with 1 Ba and 5 Pd (Pd–O–Pd 179 to 180°)."]}, "run_times": {"relaxation_and_ground_state": ["The learned potential PET-MAD, first guess at the structure, which DFT may not use (12 atoms): 14 s on 4 vCPUs (AMD EPYC).", "r²SCAN single point, 10 runs: from 5 s (12 atoms, 100 k-points, light settings) to 32 s (12 atoms, 100 k-points, spin-polarised, light settings) on 4 vCPUs (AMD EPYC), summing to 2.3 min.", "r²SCAN single point, 5 runs (spin-polarised): from 9 s (24 atoms, 64 k-points, light settings) to 16 s (12 atoms, 576 k-points) on 16 vCPUs (AMD EPYC), summing to 64 s.", "r²SCAN relaxation (12 atoms, 243 k-points, 5 steps): 7 s on 16 vCPUs (AMD EPYC).", "r²SCAN single point with band energies (12 atoms, 256 k-points, bands at 119 k-points): 12 s on 16 vCPUs (AMD EPYC).", "Together these used 32 vCPU-minutes."]}}